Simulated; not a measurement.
{"material": "amorphous SiO₂/largely crystalline HfO₂ with an oxide layer of 50% Ga and 50% Sc, at 3.6×10¹⁴ cations/cm²", "family": "thinner and thicker dipole layers between amorphous silica and largely crystalline hafnia", "design": {"dopant": "Sc", "codopant": "Ga", "share": 50, "cations": 4}, "added_cations_1e14_per_cm2": {"Ga": 1.81, "Sc": 1.81}, "method": "Learned potentials made this structure. NEP89 quenched the two films, and PET-MAD relaxed them, and then, with every mass set to 25 u, melted the middle of the stack at 5000 K, held it at 3200 K for 4.5 ps, cooled it to 1400 K in 9 ps and then to 100 K, and relaxed it. r²SCAN at 500 eV (PAW, Γ point, dipole correction) then relaxed it for up to 12 steps, towards 0.12 eV/Å. Atoms tagged 0 stayed where the potentials put them, and those tagged 2 moved as one body. The undoped stacks' and crystalline oxides' values were calculated beforehand in the DFT code, with the same PAW files. A threshold shift is the vacuum step of a blank, which is the same stack with a layer of HfO₂, less this stack's. The blank's layer has as many cations as this one. What HSE06 adds to the blank is taken from a blank with eight. No cell was tested for whether bonds still join the silica to the hafnia.", "check_against_measurements": "At this dose the method failed its check. With La, Al and Y, mean shifts from the blank were 0.165 V off, where predicting no shift gives 0.166, though the three came out in the measured order. From the stack with no layer, which wasn't the check's zero, they were 0.05 V off. The measured values were interpolated or scaled from other doses, and the other elements and quantities are unchecked at this one. No measured shift was compared for Ga. Measured with Sc alone, in other stacks: −0.05 V for a whole film of its oxide, with fixed charge taken out (Adachi et al., ECS Transactions 11(4), 157, 2007).", "limits": "There is no silicon channel, gate metal or fixed charge, and the layer was put at the interface by hand. The potentials have no explicit long-range electrostatics. PET-MAD's energies favour large dipoles more than r²SCAN's do, so it probably exaggerates differences between layers. The slab's free faces can set its gap. The melt's height is fixed by an assumed volume for each oxide, which the added thickness mostly repeats.", "note": "This is one small glass. Its step scatters from glass to glass by 0.6 to 1.2 V, depending on the layer, so only the mean of many is a prediction. A state's shares are as the DFT code divides it among the atoms, and another division would give other shares.", "zero_of_the_shifts": "The blank only adds HfO₂ to HfO₂, which should shift nothing, yet its vacuum step lies 0.21 ± 0.05 V from that of the stack with no layer, for an unknown cause. So the zero of these shifts is unsure by about that much, and those from the blank were mostly more negative than the measured ones. This layer's mean shift is negative from the blank and positive from the stack with no layer, so the calculation doesn't show which way it moves a threshold.", "threshold_shift_of_all_cells_V": {"mean": -0.055, "standard_error": 0.077, "cells": 127, "mean_from_the_stack_with_no_layer": 0.153}, "r2SCAN": {"vacuum_step_hafnia_less_silica_eV": -0.188, "slab_gap_eV": 3.967, "highest_filled_state_shares": {"O": 0.93, "Si": 0.0, "Hf": 0.04, "Sc": 0.03, "Ga": 0.0}, "lowest_empty_state_shares": {"O": 0.59, "Si": 0.1, "Hf": 0.22, "Sc": 0.06, "Ga": 0.03}, "threshold_shift_V": -1.259, "largest_force_left_eV_per_angstrom": 0.061, "dopants": {"Ga": {"effective_coordination_number": 4.57, "oxygen_bond_angstrom": 1.898, "share_of_its_oxygens_on_Si": 0.0, "share_of_its_oxygens_on_Hf": 1.0}, "Sc": {"effective_coordination_number": 4.51, "oxygen_bond_angstrom": 2.067, "share_of_its_oxygens_on_Si": 0.09, "share_of_its_oxygens_on_Hf": 1.0}}, "Si_O_Si_bridges": 44, "oxygens_on_one_Si": 7, "O_O_bonds": 0}, "structure_from_the_learned_potentials": {"cell_angstrom": [10.5, 10.5, 28.0], "elements": "O Si O O O O Si O O O Si O O Si O O Si Si Si O O Si O O O Si Si O Si O O O Si O O Si Si O O Si O Si O Si O O O O Si Si O O Si O O Si O O Si O O O O O O O Si O O O Si O O O Hf O O O O O Hf O O Hf O O Hf O O O Hf O O O Hf O O O Hf O Hf O O O O O O O O O O O Hf O O Hf Hf Hf O O Hf O O Hf Hf Hf Hf Hf Hf Hf O O O Hf Hf Hf O O O O O O Hf O Sc O O O O Ga O Sc Ga O", "tags": "0100100010110011011101001011001101001001100010000001001000010111011011111122122211121122122121122121112221121222221121222221212221111111211112121111111111", "positions_angstrom": [[7.891, 5.193, 6.547], [9.341, 1.804, 10.603], [6.822, 0.282, 8.276], [1.609, 0.13, 8.227], [1.883, 1.488, 10.499], [0.536, 1.276, 6.105], [8.693, 3.921, 7.211], [8.406, 7.182, 8.248], [3.187, 8.775, 11.853], [0.491, 7.145, 8.14], [8.973, 4.642, 10.318], [7.813, 1.773, 10.086], [2.058, 3.404, 5.597], [9.74, 7.282, 9.186], [9.729, 6.079, 10.314], [7.068, 8.968, 10.143], [4.563, 2.6, 8.485], [2.05, 8.599, 13.047], [2.436, 3.307, 13.874], [7.471, 4.816, 10.874], [5.439, 8.671, 7.98], [9.814, 9.408, 11.557], [3.94, 5.146, 5.458], [1.858, 6.798, 5.867], [9.983, 5.017, 15.698], [4.308, 0.776, 6.156], [6.17, 5.719, 11.109], [0.624, 9.07, 12.42], [6.03, 9.64, 9.13], [7.02, 7.79, 6.074], [5.725, 9.438, 12.341], [3.886, 0.824, 12.11], [7.302, 1.797, 8.542], [9.875, 8.662, 10.086], [4.41, 7.724, 5.712], [0.564, 7.515, 6.544], [7.0, 8.62, 11.725], [9.622, 7.086, 5.916], [4.414, 2.258, 5.408], [3.198, 2.066, 11.241], [8.455, 8.916, 12.334], [1.221, 1.483, 9.029], [6.127, 2.892, 8.583], [3.434, 6.524, 6.194], [5.26, 5.0, 12.2], [3.928, 3.719, 7.531], [5.436, 10.142, 5.799], [4.317, 1.161, 7.748], [8.194, 6.815, 6.667], [3.628, 3.622, 5.942], [8.135, 2.38, 7.258], [2.677, 1.938, 14.643], [0.884, 2.815, 6.526], [3.536, 6.479, 7.804], [10.136, 1.495, 9.233], [1.424, 10.497, 6.605], [8.848, 4.271, 8.771], [2.868, 0.084, 5.869], [5.616, 8.594, 6.363], [9.647, 3.349, 11.085], [0.703, 9.109, 6.286], [6.657, 7.065, 11.851], [2.864, 3.203, 12.313], [4.722, 10.061, 10.007], [10.112, 3.799, 6.437], [4.076, 2.642, 10.022], [3.743, 5.994, 9.307], [1.507, 2.741, 8.042], [5.314, 6.007, 9.73], [1.937, 5.482, 16.876], [4.354, 9.843, 11.563], [2.617, 5.676, 10.267], [5.133, 3.914, 18.073], [6.518, 1.062, 18.797], [10.04, 0.606, 21.063], [8.292, 9.99, 20.776], [10.009, 0.875, 18.985], [6.54, 9.668, 22.588], [8.291, 7.267, 20.584], [8.288, 2.017, 20.576], [1.242, 5.92, 15.121], [5.046, 1.661, 16.427], [4.256, 9.758, 16.17], [4.789, 8.521, 22.165], [1.344, 0.473, 16.787], [0.965, 3.928, 14.044], [1.288, 8.522, 22.168], [1.288, 4.744, 20.778], [3.077, 0.765, 18.946], [4.789, 9.991, 20.773], [8.289, 3.268, 22.162], [6.603, 4.285, 15.365], [8.29, 4.742, 20.776], [4.766, 6.224, 16.895], [8.223, 7.979, 18.327], [3.04, 1.975, 22.532], [3.044, 7.227, 22.541], [10.276, 2.926, 17.392], [6.539, 5.856, 21.067], [2.844, 8.418, 18.076], [2.269, 9.34, 16.337], [5.293, 2.532, 13.824], [4.787, 4.743, 20.777], [6.536, 7.228, 22.536], [6.538, 1.976, 22.53], [6.127, 8.808, 18.33], [7.967, 3.886, 18.038], [4.785, 7.268, 20.581], [2.573, 9.61, 14.245], [4.787, 2.017, 20.576], [10.036, 1.974, 22.535], [1.289, 9.992, 20.775], [3.039, 0.606, 21.061], [1.286, 7.27, 20.586], [1.904, 7.105, 13.621], [6.54, 5.187, 17.298], [8.291, 8.52, 22.167], [5.146, 4.428, 14.024], [3.038, 9.668, 22.588], [1.286, 2.019, 20.578], [4.788, 3.268, 22.162], [10.041, 9.667, 22.592], [10.036, 7.225, 22.544], [1.198, 7.103, 18.343], [10.039, 5.858, 21.07], [1.297, 1.71, 18.326], [1.287, 3.27, 22.164], [6.541, 0.605, 21.06], [3.038, 5.858, 21.069], [8.417, 1.962, 18.423], [10.336, 5.65, 18.893], [10.165, 8.294, 18.573], [6.318, 0.275, 14.698], [4.672, 7.52, 18.508], [4.605, 1.996, 18.375], [4.309, 0.671, 14.74], [6.538, 4.416, 22.59], [6.401, 6.272, 18.993], [7.885, 1.433, 16.603], [8.218, 6.37, 17.136], [8.738, 2.485, 14.158], [10.038, 4.415, 22.592], [7.038, 2.128, 14.973], [3.037, 4.416, 22.592], [6.491, 10.228, 16.856], [8.144, 9.286, 16.921], [2.77, 3.071, 17.951], [3.253, 4.587, 14.578], [9.678, 0.549, 11.559], [3.448, 4.787, 17.69], [1.049, 7.705, 16.189], [10.172, 3.026, 15.288], [9.503, 4.867, 17.503], [3.088, 6.035, 19.03]]}, "structure_after_r2SCAN": {"cell_angstrom": [10.5, 10.5, 28.0], "elements": "O Si O O O O Si O O O Si O O Si O O Si Si Si O O Si O O O Si Si O Si O O O Si O O Si Si O O Si O Si O Si O O O O Si Si O O Si O O Si O O Si O O O O O O O Si O O O Si O O O Hf O O O O O Hf O O Hf O O Hf O O O Hf O O O Hf O O O Hf O Hf O O O O O O O O O O O Hf O O Hf Hf Hf O O Hf O O Hf Hf Hf Hf Hf Hf Hf O O O Hf Hf Hf O O O O O O Hf O Sc O O O O Ga O Sc Ga O", "tags": "0100100010110011011101001011001101001001100010000001001000010111011011111122122211121122122121122121112221121222221121222221212221111111211112121111111111", "positions_angstrom": [[7.891, 5.193, 6.547], [9.329, 1.825, 10.597], [6.822, 0.282, 8.276], [1.609, 0.13, 8.227], [1.877, 1.468, 10.491], [0.536, 1.276, 6.105], [8.693, 3.921, 7.211], [8.406, 7.182, 8.248], [3.262, 8.839, 11.988], [0.491, 7.145, 8.14], [8.94, 4.658, 10.32], [7.804, 1.786, 10.081], [2.058, 3.404, 5.597], [9.74, 7.282, 9.186], [9.708, 6.093, 10.318], [7.083, 8.95, 10.113], [4.563, 2.6, 8.485], [2.017, 8.691, 13.077], [2.11, 3.456, 13.75], [7.429, 4.835, 10.849], [5.439, 8.671, 7.98], [9.811, 9.422, 11.506], [3.94, 5.146, 5.458], [1.858, 6.798, 5.867], [9.737, 5.04, 15.685], [4.308, 0.776, 6.156], [6.124, 5.715, 11.151], [0.655, 9.111, 12.302], [6.03, 9.64, 9.13], [7.02, 7.79, 6.074], [5.808, 9.517, 12.319], [3.879, 0.898, 12.111], [7.302, 1.797, 8.542], [9.864, 8.688, 10.031], [4.41, 7.724, 5.712], [0.564, 7.515, 6.544], [7.014, 8.623, 11.702], [9.622, 7.086, 5.916], [4.414, 2.258, 5.408], [3.158, 2.11, 11.238], [8.485, 8.878, 12.296], [1.221, 1.483, 9.029], [6.127, 2.892, 8.583], [3.434, 6.524, 6.194], [5.233, 5.007, 12.263], [3.928, 3.719, 7.531], [5.436, 10.142, 5.799], [4.317, 1.161, 7.748], [8.194, 6.815, 6.667], [3.628, 3.622, 5.942], [8.135, 2.38, 7.258], [2.227, 2.098, 14.579], [0.884, 2.815, 6.526], [3.536, 6.479, 7.804], [10.132, 1.519, 9.228], [1.424, 10.497, 6.605], [8.848, 4.271, 8.771], [2.868, 0.084, 5.869], [5.616, 8.594, 6.363], [9.613, 3.365, 11.09], [0.703, 9.109, 6.286], [6.611, 7.084, 11.847], [2.694, 3.263, 12.243], [4.737, 10.07, 10.03], [10.112, 3.799, 6.437], [4.059, 2.659, 10.016], [3.695, 5.928, 9.296], [1.507, 2.741, 8.042], [5.241, 5.99, 9.782], [1.643, 5.522, 16.834], [4.403, 9.915, 11.613], [2.538, 5.502, 10.174], [4.752, 3.955, 18.149], [6.109, 1.091, 18.851], [9.632, 0.647, 21.093], [7.885, 10.031, 20.806], [9.611, 0.923, 18.996], [6.133, 9.709, 22.617], [7.883, 7.307, 20.614], [7.88, 2.057, 20.606], [0.979, 6.002, 15.096], [4.625, 1.763, 16.494], [3.916, 9.837, 16.261], [4.382, 8.561, 22.195], [1.04, 0.528, 16.78], [0.636, 4.089, 13.856], [0.881, 8.563, 22.198], [0.881, 4.784, 20.808], [2.676, 0.8, 18.974], [4.381, 10.032, 20.803], [7.881, 3.308, 22.192], [6.282, 4.312, 15.443], [7.882, 4.782, 20.806], [4.435, 6.265, 16.904], [7.802, 7.963, 18.321], [2.633, 2.016, 22.562], [2.636, 7.267, 22.571], [9.918, 2.933, 17.328], [6.132, 5.896, 21.097], [2.456, 8.452, 18.117], [1.944, 9.375, 16.378], [4.901, 2.679, 13.935], [4.38, 4.784, 20.807], [6.128, 7.268, 22.565], [6.131, 2.016, 22.56], [5.733, 8.855, 18.409], [7.616, 3.89, 18.063], [4.378, 7.308, 20.611], [2.351, 9.761, 14.276], [4.38, 2.058, 20.606], [9.628, 2.015, 22.565], [0.881, 10.033, 20.805], [2.631, 0.647, 21.091], [0.878, 7.31, 20.616], [1.836, 7.222, 13.687], [6.178, 5.198, 17.36], [7.883, 8.56, 22.197], [4.856, 4.569, 14.098], [2.63, 9.709, 22.618], [0.878, 2.06, 20.608], [4.38, 3.308, 22.192], [9.633, 9.707, 22.621], [9.629, 7.265, 22.574], [0.79, 7.142, 18.359], [9.631, 5.898, 21.1], [0.902, 1.74, 18.349], [0.88, 3.31, 22.194], [6.134, 0.645, 21.09], [2.63, 5.898, 21.099], [7.997, 1.973, 18.451], [9.981, 5.648, 18.875], [9.74, 8.306, 18.568], [5.858, 0.387, 14.682], [4.29, 7.554, 18.542], [4.206, 2.036, 18.453], [3.897, 0.832, 14.841], [6.131, 4.456, 22.62], [6.043, 6.33, 19.016], [7.424, 1.391, 16.653], [7.864, 6.342, 17.143], [8.433, 2.513, 14.256], [9.631, 4.456, 22.622], [6.695, 2.186, 15.028], [2.63, 4.456, 22.622], [6.057, 10.222, 16.874], [7.664, 9.191, 16.841], [2.372, 3.123, 18.047], [2.916, 4.715, 14.494], [9.643, 0.558, 11.539], [3.078, 4.814, 17.741], [0.711, 7.753, 16.187], [9.985, 3.064, 15.217], [9.169, 4.852, 17.464], [2.696, 6.072, 19.052]]}, "run_times": ["melt and quench of 2 cells with the learned potential PET-MAD, 64 runs (154 atoms): 1,962 to 5,348 s each on 4 vCPUs (AMD EPYC, Intel Xeon).", "r²SCAN relaxation, 128 runs (154 atoms): 89 to 797 s each on 16 vCPUs (AMD EPYC, Intel Xeon).", "HSE06 single point, 4 runs (154 atoms): 390 to 873 s each on 16 vCPUs (AMD EPYC, Intel Xeon)."]}